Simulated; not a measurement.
{"material": "amorphous Sr₀.₈Dy₀.₂O₁.₁ on GaN", "family": "amorphous insulators on GaN and silicon carbide", "design": {"channel": "GaN", "host": "Sr", "guest": "Dy", "share": 0.2, "nitrogen": 0}, "what": "one cell of amorphous Sr₀.₈Dy₀.₂O₁.₁", "formula": "Dy10Sr40O55", "method": "Quenched from the melt with the learned potential PET-MAD, which also gave the vibrations, and relaxed with its cell in r²SCAN (our DFT code). The gap with vibrations is from one snapshot, so its difference from the gap at rest is noisy. A gap is at Γ. It passes over one filled level for every 20 anions, and up to as many empty ones that are spread over fewer than ten atoms. Our DFT code is version 0.2.0, and VASP is version 6.6.1, in our patched build r10. PET-MAD gives forces in two ways, as the gradient of its energy and by a quicker direct prediction, which needn't agree with it. This cell was quenched with the gradient, and the glasses in the method's own check against measurements with the direct forces. The optical permittivity is from r²SCAN in VASP.", "check_against_measurements": {"summary": "Barriers for holes were compared with 18 photoemission values from three groups, mostly of simple oxides on GaN. A change of insulator within one group's values was 0.63 eV off, against 1.03 eV for predicting no change, but among the metal oxides alone it was hardly better than predicting no change. Barriers for electrons failed the same check (1.6 eV off, no better than no change), and oxynitrides, the interface's own dipole and the other properties are unchecked.", "properties": {"barrier for holes": {"bar": "missed, with an error in a change of 0.63 eV, where 0.5 was allowed and predicting no change gives 1.03", "least_change_taken_as_resolved": "0.65 eV"}}, "failed": {"barrier for electrons": "an error in a change of 1.63 eV, against a bar of 0.50 and 1.60 for predicting no change"}}, "known_limit": "Against 12 measured cases on GaN and SiC, ten of this method's conduction edges were within about 0.8 eV, as often high as low. MgO's was about 3 eV too low, and that of an oxide of Al and Ti 1.5 eV too high. So a change in the barrier for electrons between insulators was no better than predicting none. Where our DFT code holds a lanthanide's 4f shell in the core, it uses pslibrary's PAW files with an added f projector. That projector was set by agreement with VASP, so a repeat in VASP isn't wholly independent.", "caveats": ["The learned potential treated Dy as Y. DFT has Dy with its 4f shell in the core, so the edges leave out any 4f levels.", "By our own rule, a cell is partly crystallised if its cations' strongest Bragg peak is over half a perfect crystal's. Glassy ones have 0.15 to 0.4 of it, and some lie between.", "The hybrid's gaps of these glasses can miss those of real films by about 2 eV either way. Silica's is 9.9 eV against a measured 8.9 (Afanas'ev and Stesmans, 2000), and MgO's barriers on GaN are 2.3 eV for holes and 0.1 for electrons, against a measured 1.2 and 2.8 (Supardan and colleagues, 2019)."], "quench_ps": 13.8, "partly_crystallised": false, "density_g_cm3": 5.111, "optical_permittivity_zz": 3.455, "gap_ev": {"r2scan": 3.004, "hse06": 3.917, "dielectric_dependent_pbe0": 4.973, "dielectric_dependent_pbe0_with_vibrations": 4.879}, "cations": {"Dy": {"anions_around": 5.2, "median_bond_angstrom": 2.252}, "Sr": {"anions_around": 5.175, "median_bond_angstrom": 2.505}}, "largest_force_left_ev_angstrom": 0.027, "structure_from_learned_potential": {"lattice_angstrom": [[12.521, 0.0, 0.0], [0.0, 12.521, 0.0], [0.0, 0.0, 12.521]], "sites_fractional": [["O", 0.3162, 0.5984, 0.2314], ["Dy", 0.0748, 0.8768, 0.3717], ["Sr", 0.2589, 0.9329, 0.7342], ["Sr", 0.6527, 0.4177, 0.1438], ["Dy", 0.484, 0.6959, 0.797], ["Sr", 0.9413, 0.4691, 0.7154], ["O", 0.2857, 0.2342, 0.1506], ["O", 0.7396, 0.725, 0.4054], ["O", 0.3866, 0.9049, 0.1659], ["O", 0.1226, 0.0166, 0.1082], ["O", 0.1557, 0.7211, 0.4421], ["O", 0.2639, 0.9864, 0.91], ["Sr", 0.1907, 0.1056, 0.5248], ["Sr", 0.4705, 0.567, 0.337], ["O", 0.8321, 0.8815, 0.7587], ["Sr", 0.5766, 0.4526, 0.6201], ["Dy", 0.7401, 0.9575, 0.886], ["Sr", 0.6803, 0.7235, 0.0004], ["Dy", 0.4022, 0.3154, 0.4306], ["Sr", 0.4861, 0.197, 0.1772], ["O", 0.673, 0.0163, 0.3], ["O", 0.6093, 0.934, 0.5359], ["O", 0.3557, 0.7497, 0.9273], ["O", 0.9747, 0.8981, 0.5141], ["O", 0.4588, 0.1274, 0.9924], ["Dy", 0.2018, 0.6742, 0.8467], ["Sr", 0.0841, 0.2462, 0.7551], ["O", 0.422, 0.4968, 0.5103], ["O", 0.8061, 0.1166, 0.5251], ["Sr", 0.4236, 0.2174, 0.6891], ["O", 0.1083, 0.7847, 0.2231], ["O", 0.2488, 0.4092, 0.3671], ["Sr", 0.4159, 0.9567, 0.4671], ["Sr", 0.8309, 0.5309, 0.4729], ["O", 0.5714, 0.3418, 0.7905], ["Sr", 0.9536, 0.6217, 0.9815], ["O", 0.8439, 0.7177, 0.1178], ["Sr", 0.9163, 0.413, 0.2065], ["Sr", 0.2814, 0.1697, 0.9603], ["O", 0.1015, 0.0631, 0.7034], ["O", 0.2807, 0.3125, 0.809], ["Sr", 0.7625, 0.0807, 0.1448], ["O", 0.8873, 0.6376, 0.628], ["Sr", 0.2605, 0.4348, 0.6537], ["Sr", 0.7918, 0.9118, 0.4256], ["O", 0.5384, 0.2753, 0.5414], ["O", 0.8146, 0.4409, 0.0254], ["O", 0.5542, 0.581, 0.9302], ["O", 0.1075, 0.4276, 0.1514], ["Sr", 0.0574, 0.0244, 0.9211], ["Sr", 0.3197, 0.6834, 0.5654], ["O", 0.0862, 0.7676, 0.951], ["O", 0.8643, 0.0448, 0.9722], ["O", 0.9313, 0.9545, 0.2929], ["Sr", 0.4183, 0.6314, 0.0686], ["Sr", 0.5871, 0.7412, 0.5234], ["Sr", 0.5684, 0.8759, 0.2232], ["Sr", 0.4225, 0.4366, 0.874], ["Sr", 0.0866, 0.2014, 0.1589], ["Sr", 0.2792, 0.0578, 0.2407], ["O", 0.0808, 0.385, 0.6135], ["O", 0.2299, 0.9576, 0.4], ["Sr", 0.455, 0.9386, 0.976], ["O", 0.4036, 0.0347, 0.6469], ["O", 0.0778, 0.2216, 0.9555], ["O", 0.6578, 0.2376, 0.0928], ["O", 0.4406, 0.7612, 0.4111], ["Sr", 0.6048, 0.2002, 0.9164], ["O", 0.3279, 0.4663, 0.0299], ["O", 0.2881, 0.2668, 0.555], ["Dy", 0.1068, 0.3556, 0.4433], ["Sr", 0.7472, 0.2457, 0.6653], ["Sr", 0.6201, 0.1215, 0.4503], ["Sr", 0.0393, 0.7394, 0.5955], ["O", 0.3506, 0.5792, 0.7564], ["O", 0.8045, 0.6412, 0.8692], ["O", 0.4672, 0.3815, 0.2587], ["Sr", 0.9189, 0.0137, 0.6502], ["O", 0.7672, 0.4271, 0.6188], ["O", 0.0897, 0.1919, 0.3863], ["O", 0.8887, 0.2869, 0.7881], ["O", 0.5898, 0.675, 0.1788], ["O", 0.7542, 0.4957, 0.2859], ["Sr", 0.8817, 0.2559, 0.9765], ["Dy", 0.5504, 0.9478, 0.695], ["Dy", 0.7742, 0.7189, 0.7262], ["Sr", 0.9122, 0.1359, 0.3633], ["O", 0.427, 0.1359, 0.3632], ["O", 0.9918, 0.4687, 0.3804], ["O", 0.652, 0.9216, 0.0449], ["O", 0.6514, 0.0688, 0.7842], ["O", 0.6023, 0.8353, 0.8328], ["O", 0.4411, 0.8066, 0.6621], ["Sr", 0.1239, 0.5909, 0.2941], ["Dy", 0.2907, 0.4091, 0.1933], ["O", 0.8989, 0.2235, 0.1903], ["O", 0.0857, 0.5389, 0.8479], ["Dy", 0.7479, 0.6599, 0.2486], ["Sr", 0.7088, 0.4766, 0.8607], ["Sr", 0.2202, 0.8563, 0.0515], ["Sr", 0.1562, 0.4066, 0.9635], ["Sr", 0.2955, 0.7793, 0.2946], ["Sr", 0.9666, 0.872, 0.1259], ["O", 0.619, 0.6387, 0.6872], ["O", 0.1922, 0.7553, 0.7004]]}, "structure_after_r2scan": {"lattice_angstrom": [[12.293, 0.154, 0.217], [0.154, 12.497, -0.255], [0.217, -0.255, 12.72]], "sites_fractional": [["O", 0.3228, 0.596, 0.23], ["Dy", 0.0754, 0.875, 0.3859], ["Sr", 0.259, 0.9327, 0.7297], ["Sr", 0.6531, 0.405, 0.1566], ["Dy", 0.4848, 0.6979, 0.7922], ["Sr", 0.9294, 0.4759, 0.7099], ["O", 0.2878, 0.2284, 0.1483], ["O", 0.7325, 0.736, 0.385], ["O", 0.3871, 0.911, 0.1688], ["O", 0.1073, 0.0142, 0.1009], ["O", 0.1525, 0.7239, 0.4535], ["O", 0.2657, 0.9823, 0.9065], ["Sr", 0.1903, 0.1156, 0.5365], ["Sr", 0.4812, 0.5696, 0.3277], ["O", 0.8476, 0.8683, 0.7651], ["Sr", 0.5709, 0.4614, 0.6217], ["Dy", 0.7412, 0.9515, 0.8824], ["Sr", 0.6855, 0.7145, 0.9958], ["Dy", 0.4041, 0.3303, 0.4301], ["Sr", 0.4876, 0.1823, 0.1738], ["O", 0.6674, 0.0208, 0.2935], ["O", 0.6089, 0.9378, 0.5371], ["O", 0.3569, 0.7446, 0.9289], ["O", 0.9611, 0.8998, 0.5197], ["O", 0.4671, 0.1181, 0.9861], ["Dy", 0.2067, 0.6755, 0.8476], ["Sr", 0.0643, 0.2481, 0.7669], ["O", 0.4361, 0.5063, 0.4958], ["O", 0.8026, 0.1207, 0.5212], ["Sr", 0.4184, 0.2278, 0.6806], ["O", 0.1136, 0.7823, 0.2352], ["O", 0.2496, 0.4161, 0.3651], ["Sr", 0.4179, 0.9602, 0.4645], ["Sr", 0.8276, 0.5314, 0.4716], ["O", 0.5742, 0.3342, 0.7858], ["Sr", 0.9569, 0.6129, 0.9789], ["O", 0.8472, 0.7141, 0.1125], ["Sr", 0.9218, 0.4154, 0.2136], ["Sr", 0.2869, 0.1662, 0.957], ["O", 0.0895, 0.0657, 0.7061], ["O", 0.2766, 0.3118, 0.8115], ["Sr", 0.7689, 0.0768, 0.142], ["O", 0.8846, 0.6406, 0.6202], ["Sr", 0.2324, 0.4394, 0.6782], ["Sr", 0.7894, 0.9178, 0.4216], ["O", 0.5373, 0.283, 0.5399], ["O", 0.8136, 0.4488, 0.0413], ["O", 0.5562, 0.5835, 0.9156], ["O", 0.1134, 0.4282, 0.1529], ["Sr", 0.0515, 0.0198, 0.92], ["Sr", 0.3209, 0.6815, 0.5614], ["O", 0.09, 0.7592, 0.9622], ["O", 0.855, 0.057, 0.96], ["O", 0.9382, 0.9578, 0.3008], ["Sr", 0.4205, 0.6255, 0.0642], ["Sr", 0.5886, 0.7442, 0.5177], ["Sr", 0.5738, 0.8733, 0.2195], ["Sr", 0.4257, 0.4389, 0.8667], ["Sr", 0.0863, 0.2004, 0.1504], ["Sr", 0.2664, 0.0733, 0.2649], ["O", 0.0655, 0.3679, 0.6163], ["O", 0.2277, 0.9597, 0.4129], ["Sr", 0.461, 0.9313, 0.9769], ["O", 0.3999, 0.0431, 0.6441], ["O", 0.0742, 0.2228, 0.9577], ["O", 0.6651, 0.2308, 0.0835], ["O", 0.4406, 0.7645, 0.4099], ["Sr", 0.6124, 0.1948, 0.9085], ["O", 0.3381, 0.4552, 0.0302], ["O", 0.282, 0.2858, 0.5517], ["Dy", 0.1136, 0.3519, 0.4475], ["Sr", 0.7386, 0.2544, 0.6626], ["Sr", 0.6167, 0.1271, 0.4483], ["Sr", 0.0304, 0.7548, 0.6123], ["O", 0.3574, 0.5763, 0.7498], ["O", 0.8141, 0.6218, 0.8564], ["O", 0.4709, 0.3739, 0.2561], ["Sr", 0.9001, 0.0176, 0.6552], ["O", 0.7649, 0.4296, 0.6146], ["O", 0.1042, 0.1886, 0.3808], ["O", 0.8642, 0.3086, 0.8046], ["O", 0.5917, 0.6673, 0.1695], ["O", 0.7487, 0.4948, 0.2944], ["Sr", 0.8723, 0.2584, 0.9879], ["Dy", 0.5456, 0.9515, 0.6937], ["Dy", 0.7696, 0.7141, 0.7292], ["Sr", 0.9181, 0.1414, 0.3646], ["O", 0.421, 0.1409, 0.3661], ["O", 0.9949, 0.4627, 0.3854], ["O", 0.6573, 0.9116, 0.0418], ["O", 0.6633, 0.0595, 0.7754], ["O", 0.6062, 0.8336, 0.8273], ["O", 0.4361, 0.8127, 0.6662], ["Sr", 0.1313, 0.5875, 0.3071], ["Dy", 0.2966, 0.4049, 0.192], ["O", 0.8957, 0.2266, 0.1951], ["O", 0.1033, 0.5295, 0.837], ["Dy", 0.7488, 0.6527, 0.2386], ["Sr", 0.7171, 0.4597, 0.8705], ["Sr", 0.2246, 0.8633, 0.0521], ["Sr", 0.1616, 0.405, 0.9669], ["Sr", 0.3006, 0.7822, 0.2911], ["Sr", 0.9757, 0.8609, 0.1376], ["O", 0.6176, 0.6458, 0.6734], ["O", 0.1913, 0.7544, 0.707]]}, "run_times": ["r²SCAN and HSE06 on the channel's crystal in our DFT code (4 atoms): 11 s on 16 vCPUs (Intel Xeon).", "melt and quench of the insulator on the channel with PET-MAD, 10 runs (282 atoms): 1,209 to 2,496 s each on 16 vCPUs (AMD EPYC).", "r²SCAN relaxation of the stack in our DFT code, 10 runs (372 atoms): 518 to 2,574 s each on 16 vCPUs (Intel Xeon).", "melt, quench and vibrations of the glass with PET-MAD, on its energy's gradient, 6 runs (105 atoms): 2,840 to 3,550 s each on 4 vCPUs (AMD EPYC).", "r²SCAN relaxation of the glass in our DFT code, 6 runs (105 atoms): 132 to 466 s each on 16 vCPUs (AMD EPYC).", "levels of the glass in our DFT code, once with HSE06 and twice with dielectric-dependent PBE0, 6 runs (105 atoms): 317 to 473 s each on 16 vCPUs (AMD EPYC, Intel Xeon)."]}